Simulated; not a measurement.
{"formula": "Na2GeSe3", "space_group": "P2_1/c", "property": "band gap under pressure", "method": {"name": "r²SCAN+rVV10, from cells of slightly less and more volume with the shape and atoms relaxed, at 0 K", "program": "dft", "known_error": "In our tests of r²SCAN on nine mostly stiff crystals without moments, the gap's dE/d ln V was on average 1.0 eV from the measured one and its dE/dP 7 meV per GPa, though a soft crystal's error per GPa can be many times that."}, "notes": ["The remaining notes are on the crystal's structure and ground state.", "The gap in r²SCAN+rVV10 is typically 20 to 30% too narrow, by our tests."], "caution": "Some of these results are doubtful; see the notes after them.", "structure": {"cell": {"a": 7.046, "b": 15.968, "c": 6.041, "beta": 113.84}, "sites": [["Na", "4e", 0.0674, 0.1662, 0.0269], ["Na", "4e", 0.2774, 0.5251, 0.1652], ["Ge", "4e", 0.4671, 0.1688, 0.6527], ["Se", "4e", 0.116, 0.1463, 0.5508], ["Se", "4e", 0.3054, 0.5597, 0.6651], ["Se", "4e", 0.4515, 0.6917, 0.1924]], "relaxed_in": "r²SCAN+rVV10", "starting_structure": "a calculated one from the Materials Project"}, "values": {"gap_slope_with_pressure_meV_per_GPa": 51.2, "gap_slope_with_log_volume_eV": -1.0, "least_direct_gap_slope_with_log_volume_eV": -1.0, "hydrostatic_bulk_modulus_GPa": 19.5}, "ground_state": {"method": "r²SCAN+rVV10", "program": "dft", "energy_above_hull_meV_per_atom": 0, "band_gap_eV": 2.16, "magnetic_order": "none"}, "notes_on_the_results": {"notes": ["With 2% less and more volume (steps of 0.02 in ln V), and the shape and atoms relaxed, the pressure changes by +0.41 and −0.37 GPa, which is a bulk modulus of 19.5 GPa. Each 1% of volume changes a by 0.39%, b by 0.36% and c by 0.22%, and the angles too.", "The r²SCAN+rVV10 gap changes by +20 meV when squeezed and by −20 meV when stretched, so dE/d ln V is −1.00 eV and dE/dP is 51.2 meV per GPa.", "The gap stays direct, so the least direct gap has nearly the same slope.", "A slope of under 1 eV in the volume is within the method's error, so even its sign is unsure.", "The remaining notes are on the crystal's structure and ground state.", "Learned potentials relaxed some other structures of this formula and put them higher, and DFT didn't calculate them, so one may still be lower."]}, "run_times": {"this_property": ["r²SCAN+rVV10 relaxation in a fixed cell, 7 runs (24 atoms, 72 k-points): from 35 s (1 step) to 2.2 min (6 steps) on 16 vCPUs (Intel Xeon), summing to 9.8 min.", "r²SCAN+rVV10 single point with band energies, 3 runs (24 atoms, bands at 28 k-points): from 16 s to 22 s (both of those: 20 k-points) on 16 vCPUs (Intel Xeon), summing to 57 s.", "Together these used 2.9 vCPU-hours."]}}